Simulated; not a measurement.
{"formula": "BaSrAgBi", "space_group": "F-43m", "property": "electronic permittivity and Born charges", "method": {"name": "HSE06 perturbation theory, with the ions held, on the structure from r²SCAN+rVV10", "program": "dft", "known_error": "In our tests of HSE06 on 19 crystals without moments, the electronic permittivity was typically 2% from the measured one, and at worst 35% too low."}, "notes": ["The indices and the reflectance, at normal incidence, hold well below the gap and above the vibrations, and the polarisability is by Clausius and Mossotti's relation.", "The structure's stability wasn't tested in HSE06.", "The values leave out spin–orbit coupling."], "caution": "Some of these results are doubtful; see the notes after them.", "values": {"electronic_permittivity": 30.3, "refractive_index": 5.5, "principal_refractive_indices": [5.503, 5.503, 5.503], "birefringence": 0.0, "reflectance_below_the_gap": 0.479, "electronic_polarisability_Å3_per_formula_unit": 29.5, "electronic_permittivity_tensor": [[30.3, 0, 0], [0, 30.3, 0], [0, 0, 30.3]], "born_charges_e": [{"site": "Ba", "mean": 2.98}, {"site": "Sr", "mean": 2.85}, {"site": "Ag", "mean": -0.58}, {"site": "Bi", "mean": -5.25}]}, "structure": {"cell": {"a": 8.171}, "sites": [["Ba", "4a", 0, 0, 0], ["Sr", "4b", 0.5, 0.5, 0.5], ["Ag", "4c", 0.25, 0.25, 0.25], ["Bi", "4d", 0.75, 0.75, 0.75]], "relaxed_in": "r²SCAN+rVV10", "starting_structure": "a calculated one from the Alexandria database"}, "ground_state": {"method": "r²SCAN+rVV10", "program": "dft", "energy_above_hull_meV_per_atom": 77, "magnetic_order": "none"}, "notes_on_the_results": {"notes": ["The DFT code puts the error of ε∞ from its k-points at 1.2, or 4.0% of its mean, which is within the 5% that we allow.", "Where the gap without exact exchange is narrow or closed, as it is here, HSE06's electronic permittivity can be far off.", "The remaining notes are on the crystal's structure and ground state.", "In r²SCAN+rVV10, a gap as narrow as this crystal's is often half the real one, or less."]}, "run_times": {"this_property": ["HSE06 single point (4 atoms, 4×4×4 k-mesh): 18 s on 16 vCPUs (Intel Xeon).", "HSE06 DFPT permittivity and Born charges with their ground state (4 atoms, 4×4×4 k-mesh, 12×12×12 k-mesh for the field's response in a reduced basis, 2×2×2 k-mesh for the exact exchange in that response): 4.2 min on 16 vCPUs (Intel Xeon).", "Together these used 72 vCPU-minutes."]}}